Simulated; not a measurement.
{"series": "Films of Ti(0001) between two crystals of Rh(111)", "what_changes": "the film's thickness", "about": "These values are gathered from the members' own records, and the series may have further members that aren't given here. A pair of members is compared in the methods that have both. The methods disagree on it if two put it in opposite orders, each by more than any stated margin, and it's otherwise too close to tell if one is within that margin. Signs are counted likewise. A percentage is null where the mean size is within the margin. Agreement between methods doesn't show that they're right.", "quantities": [{"quantity": "the specific resistance at 300 K, in fΩ m²", "methods_and_checks": ["Landauer transmission at zero bias between perfect leads, by plane-wave DFT, with every method on one structure. The value is 1/G − (1/G₁ + 1/G₂)/2, where G₁ and G₂ are the ballistic conductances of the two leads alone. This method missed its lab check. On sharp joins of 27 pairs of elemental metals, the main method differed from the resistances measured in cold, mostly sputtered multilayers by a factor of 1.8 on average, with 16 too high, and several off by over threefold. A magnet counted by a quarter of the sum of its two spins' resistances. Without the 4 pairs that mix most in those samples the mean factor was 1.6. Where two pairs' measurements differ by over 75%, it ordered them rightly 83% of the time. Through a layer of h-BN it was many orders of magnitude under the one measurement, whose transferred sheet may not have been in clean contact. We found no usable measurement for a conducting liner, a residue or a compound's join."], "members": [{"member": "1 atomic plane of Ti(0001)", "note": "16:13:16 cells of Rh:Ti:Rh, with their closest rows 14° apart and strains of up to 1.0%. Other forms, in r²SCAN: 0.885 (0.01 J/m² higher).", "r²SCAN": 0.855, "PBEsol": 0.806, "LAK": 0.903}, {"member": "2 atomic planes of Ti(0001)", "note": "16:13:16 cells of Rh:Ti:Rh, with their closest rows 14° apart and strains of up to 1.0%.", "r²SCAN": 1.35, "PBEsol": 1.25, "LAK": 1.44}, {"member": "4 atomic planes of Ti(0001)", "note": "16:13:16 cells of Rh:Ti:Rh, with their closest rows 14° apart and strains of up to 1.0%.", "r²SCAN": 2.45, "PBEsol": 2.12, "LAK": 2.81}, {"member": "7 atomic planes of Ti(0001)", "note": "16:13:16 cells of Rh:Ti:Rh, with their closest rows 14° apart and strains of up to 1.0%. Other forms, in r²SCAN: 3.69 (0.03 J/m² higher).", "r²SCAN": 3.63, "PBEsol": 3.24, "LAK": 4.06}], "agreement": {"margin": 0.02, "all methods": {"on_each_member's_sign": {"agree": 4, "disagree": 0}, "on_each_pair's_order": {"agree": 6, "disagree": 0}}, "PBEsol against r²SCAN": {"on_each_member's_sign": {"agree": 4, "disagree": 0}, "on_each_pair's_order": {"agree": 6, "disagree": 0}, "mean_difference": -0.217, "mean_absolute_difference_as_percent_of_the_mean_size": 10.5, "mean_absolute_difference_in_changes_between_members_as_percent_of_their_mean_size": 13.3}, "LAK against r²SCAN": {"on_each_member's_sign": {"agree": 4, "disagree": 0}, "on_each_pair's_order": {"agree": 6, "disagree": 0}, "mean_difference": 0.232, "mean_absolute_difference_as_percent_of_the_mean_size": 11.2, "mean_absolute_difference_in_changes_between_members_as_percent_of_their_mean_size": 15.0}}}, {"quantity": "the work of adhesion (the least, where several interfaces were parted), in J/m²", "methods_and_checks": ["Plane-wave DFT, at 0 K, with the other methods as single points. Works of adhesion missed our lab check, on 12 similar pairs, nearly all with Cu. Clean cells at 0 K differed from the measurements, most of which were made hot, by 99% of their size on average (10 too high)."], "members": [{"member": "1 atomic plane of Ti(0001)", "note": "16:13:16 cells of Rh:Ti:Rh, with their closest rows 14° apart and strains of up to 1.0%.", "r²SCAN": 5.65, "PBEsol": 5.91, "RPBE": 4.88}, {"member": "2 atomic planes of Ti(0001)", "note": "16:13:16 cells of Rh:Ti:Rh, with their closest rows 14° apart and strains of up to 1.0%.", "r²SCAN": 5.36, "PBEsol": 5.58, "RPBE": 4.59}, {"member": "4 atomic planes of Ti(0001)", "note": "16:13:16 cells of Rh:Ti:Rh, with their closest rows 14° apart and strains of up to 1.0%.", "r²SCAN": 5.43, "PBEsol": 5.7, "RPBE": 4.68}, {"member": "7 atomic planes of Ti(0001)", "note": "16:13:16 cells of Rh:Ti:Rh, with their closest rows 14° apart and strains of up to 1.0%.", "r²SCAN": 5.46, "PBEsol": 5.71, "RPBE": 4.7}], "agreement": {"margin": 0.05, "all methods": {"on_each_member's_sign": {"agree": 4, "disagree": 0}, "on_each_pair's_order": {"agree": 5, "disagree": 0, "too_close_to_tell": 1}}, "PBEsol against r²SCAN": {"on_each_member's_sign": {"agree": 4, "disagree": 0}, "on_each_pair's_order": {"agree": 5, "disagree": 0, "too_close_to_tell": 1}, "mean_difference": 0.25, "mean_absolute_difference_as_percent_of_the_mean_size": 4.6, "mean_absolute_difference_in_changes_between_members_as_percent_of_their_mean_size": 17.8}, "RPBE against r²SCAN": {"on_each_member's_sign": {"agree": 4, "disagree": 0}, "on_each_pair's_order": {"agree": 5, "disagree": 0, "too_close_to_tell": 1}, "mean_difference": -0.763, "mean_absolute_difference_as_percent_of_the_mean_size": 13.9, "mean_absolute_difference_in_changes_between_members_as_percent_of_their_mean_size": 7.8}}}]}